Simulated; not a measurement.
{"formula": "Sc4Np4O11", "space_group": "Pm", "property": "electric field gradients and quadrupole couplings", "method": {"name": "r²SCAN+U (U = 1 eV on Np)", "program": "dft", "known_error": "In our tests on 74 crystals, none a known magnet or with a U, 83 quadrupole couplings lay typically 10% from the measured ones, but small ones can be far off, and in four salts with nearly degenerate d orbitals Fe's Mössbauer splittings were mostly 1.6 to 3 times too large."}, "notes": ["The gradients are for atoms at rest. Vzz is the tensor's principal value of largest size. A coupling is the size of eQVzz/h, for the isotope's tabulated quadrupole moment Q (Stone, IAEA, INDC(NDS)-0833, 2021). A site's number counts its element's sites in the structure's order.", "Spin–orbit coupling is left out, which can move the gradients at and beside Np. In our tests it moved some heavy elements' by next to nothing, and Bi's in Bi₂Se₃ by over half.", "The gradients are those of the magnetic state, whose order, uneven filling of the orbitals or slight distortion can give a site a gradient or an asymmetry that the structure's symmetry forbids. Where it makes a site's atoms differ, the largest is given. An NQR line leaves out the hyperfine field of that order, which would split it.", "The remaining notes are on the crystal's structure and ground state.", "The ground state's moments on neptunium are the spins alone, without the orbital moments that spin–orbit coupling brings. The real moments on neptunium, and their order, may be quite different, or they may vanish.", "r²SCAN+U can choose the wrong magnetic order, or give one to a crystal that really has none."], "caution": "Some of these results are doubtful; see the notes after them.", "values": {"sites": {"Sc1": {"Vzz_1e21_V_per_m2": 2.93, "asymmetry": 0.27, "Vzz_axis": "towards a neighbouring O", "isotope": "45Sc", "quadrupole_coupling_size_MHz": 15.6, "highest_NQR_line_MHz": 3.32}, "Sc2": {"Vzz_1e21_V_per_m2": 1.13, "asymmetry": 0.52, "Vzz_axis": "at 77° to its shortest bond (to O)", "isotope": "45Sc", "quadrupole_coupling_size_MHz": 6.0, "highest_NQR_line_MHz": 1.25}, "Np1": {"Vzz_1e21_V_per_m2": null}, "Np2": {"Vzz_1e21_V_per_m2": null}, "Np3": {"Vzz_1e21_V_per_m2": null}, "Np4": {"Vzz_1e21_V_per_m2": null}, "O1": {"Vzz_1e21_V_per_m2": -1.26, "asymmetry": 1.0, "isotope": "17O", "quadrupole_coupling_size_MHz": 0.782, "highest_NQR_line_MHz": 0.207}, "O2": {"Vzz_1e21_V_per_m2": 0.8, "asymmetry": 0.02, "isotope": "17O", "quadrupole_coupling_size_MHz": 0.496, "highest_NQR_line_MHz": 0.149}, "O3": {"Vzz_1e21_V_per_m2": -1.29, "asymmetry": 0.98, "isotope": "17O", "quadrupole_coupling_size_MHz": 0.8, "highest_NQR_line_MHz": 0.212}, "O4": {"Vzz_1e21_V_per_m2": 2.27, "asymmetry": 0.52, "isotope": "17O", "quadrupole_coupling_size_MHz": 1.41, "highest_NQR_line_MHz": 0.402}, "O5": {"Vzz_1e21_V_per_m2": 2.49, "asymmetry": 0.2, "isotope": "17O", "quadrupole_coupling_size_MHz": 1.54, "highest_NQR_line_MHz": 0.459}, "O6": {"Vzz_1e21_V_per_m2": 2.55, "asymmetry": 0.51, "isotope": "17O", "quadrupole_coupling_size_MHz": 1.58, "highest_NQR_line_MHz": 0.452}, "O7": {"Vzz_1e21_V_per_m2": 2.46, "asymmetry": 0.22, "isotope": "17O", "quadrupole_coupling_size_MHz": 1.52, "highest_NQR_line_MHz": 0.452}}}, "structure": {"cell": {"a": 5.6, "b": 7.995, "c": 5.798, "beta": 90.17}, "sites": [["Sc", "2c", 0, 0.2498, 0], ["Sc", "2c", 0.4986, 0.2505, 0.4996], ["Np", "1a", 0.0079, 0, 0.5515], ["Np", "1a", 0.491, 0, 0.0504], ["Np", "1b", 0.5254, 0.5, 0.9486], ["Np", "1b", 0.9924, 0.5, 0.4522], ["O", "1a", 0.5996, 0, 0.4642], ["O", "1a", 0.8956, 0, 0.9621], ["O", "1b", 0.3983, 0.5, 0.5333], ["O", "2c", 0.1894, 0.2011, 0.3044], ["O", "2c", 0.3048, 0.1987, 0.8055], ["O", "2c", 0.6911, 0.2984, 0.1932], ["O", "2c", 0.8061, 0.2996, 0.6932]], "relaxed_in": "r²SCAN+U (U = 1 eV on Np)", "starting_structure": "a calculated one from the Open Quantum Materials Database"}, "ground_state": {"method": "r²SCAN+U", "program": "dft", "energy_above_hull_meV_per_atom": 56, "magnetic_order": "antiferromagnetic"}, "notes_on_the_results": {"notes": ["In 10²¹ V/m², Vzz comes out as −28.8 (asymmetry 0.54) at Np1, −31.6 (asymmetry 0.60) at Np2, +41.4 (asymmetry 0.67) at Np3 and +23.0 (asymmetry 0.89) at Np4. That isn't given as a value, since the f shell may be partly filled, and this calculation can't be relied on for which of its orbitals are filled.", "Where the asymmetry is near 1, Vzz's sign and axis say little.", "The remaining notes are on the crystal's structure and ground state.", "The lowest calculated mixture of competing phases rests on the fitted energy of Np, with which that metal's compounds can be off by 1 eV for each of its atoms. Alloys and other metal-rich compounds of Np are left out in r²SCAN+U, and one of them might lower the mixture.", "The electrons with a U may settle in several states, and this is the lowest that a search found in this cell."]}, "run_times": {"this_property": ["r²SCAN+U single point with electric field gradients (38 atoms, 90 k-points, spin-polarised): 5.2 min on 16 vCPUs (Intel Xeon)."]}}